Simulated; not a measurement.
{"formula": "Zn4P6N12S", "space_group": "I-43m", "property": "large polarons", "method": {"name": "r²SCAN, by Fröhlich's model and Feynman's solution of it, from the band masses, the Born charges and the vibrations at Γ", "program": "dft", "known_error": "In our tests on six simple semiconductors and halides, the electrons' coupling lay within 20% of the value that follows from measurements in five (listed by Devreese, arXiv:cond-mat/0004497) and was half of it in CuCl (whose measured phonon we took from memory), and holes, edges of d or f bands and compounds of Pb, Bi or Po weren't tested."}, "notes": ["Masses are in electron masses, at the polar phonons' energy from each band edge, and α is the Fröhlich coupling. The model leaves out short-range forces, which can trap a carrier whatever its α.", "The remaining notes are on the crystal's structure and ground state.", "The gap in r²SCAN is typically 20 to 30% too narrow, by our tests."], "structure": {"cell": {"a": 8.177}, "sites": [["Zn", "8c", 0.1658, 0.1658, 0.1658], ["P", "12d", 0.25, 0.5, 0], ["N", "24g", 0.1402, 0.1402, 0.41], ["S", "2a", 0, 0, 0]], "relaxed_in": "r²SCAN", "starting_structure": "a calculated one from the Materials Project"}, "values": {"electron_frohlich_coupling": 1.35, "electron_polaron_binding_meV": 121, "electron_polaron_mass_m_e": 1.1, "hole_frohlich_coupling": 2.52, "hole_polaron_binding_meV": 228, "hole_polaron_mass_m_e": 6.4, "mean_longitudinal_polar_phonon_meV": 88}, "ground_state": {"method": "r²SCAN", "program": "dft", "energy_above_hull_meV_per_atom": 0, "magnetic_order": "none"}, "notes_on_the_results": {"notes": ["ε∞ is 4.23 and ε₀ is 8.09, and 1/ε∞ − 1/ε₀, as a mean over directions, is 0.113. The longitudinal polar modes that screen most lie between 26 and 143 meV. One mean stands for them only roughly.", "Electrons, at Γ: the conductivity mass is 0.89, and α uses ⟨√m⟩² = 0.84. Summed over the polar modes, α is 1.35, and with a mean phonon of 88 meV the length √(ħ/2mω) is 7.2 Å. The polaron is bound by 121 meV, and its mass is 1.1.", "Holes, at N: the conductivity mass is 3.4, and α uses ⟨√m⟩² = 2.9. Summed over the polar modes, α is 2.52, and with a mean phonon of 88 meV the length √(ħ/2mω) is 3.9 Å. The polaron is bound by 228 meV, and its mass is 6.4. With the band's anisotropy, the coupling adds to the polaron's mass, to first order, as α = 3.04 would in a round band. By direction and band, the masses run from about 1.5 to 12 or more, so one mass stands for them only roughly. So heavy a carrier, with so short a length, may really be a small polaron, which this model doesn't describe. The band is no ellipsoid, and by a rough estimate its warping could change the polaron's mass by a tenth to a fifth. Another valley at H, 0.13 eV further from the gap, is left out.", "Each band within 0.12 eV of an edge is calculated out to 0.4 Å⁻¹ from it, and interpolated smoothly between the calculated directions. The conductivity mass is from the carriers' mean squared speed in those bands, by Boltzmann's weights. Their kT is set to two fifths of the phonons' energy, so that a parabolic band's current would be carried at that energy.", "For the coupling and the range of masses, a band is taken as a parabola in each direction, which understates α and the polaron's mass where it flattens further out. Where it doesn't reach the phonons' energy, the parabola is fitted where it comes nearest to that, and is rough. In the coupling, a split-off band counts by its Boltzmann factor at 300 K, or is left out if it's over 0.04 eV away and flat in some direction. A polaron's mass is the conductivity mass times the factor that Feynman's whole solution gives for the ellipsoid that best fits its band."]}, "run_times": {"this_property": ["r²SCAN DFPT Γ-point phonons, permittivity and Born charges with their ground state (23 atoms, 32 k-points, 128-point k-mesh for the field's response in a reduced basis): 3.9 min on 16 vCPUs (Intel Xeon).", "r²SCAN single point with band energies, 2 runs (23 atoms, 32 k-points, bands at 49 k-points): 10 to 16 s each on 16 vCPUs (AMD EPYC).", "r²SCAN single point with band energies, 4 runs (23 atoms, 32 k-points): from 10 s (bands at 2 k-points) to 3.3 min (bands at 169 k-points) on 4 vCPUs, summing to 3.9 min.", "Together these used 84 vCPU-minutes."]}}